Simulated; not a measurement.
{"formula": "CdB3O3(OH)5·H2O", "space_group": "P-1", "property": "refractive index and optical absorption", "method": {"name": "r²SCAN+rVV10 by independent particles, moved to HSE06's gap, without excitons, local fields, phonons or spin–orbit coupling", "program": "dft", "known_error": "In our tests on 54 crystals with direct gaps over 1.2 eV, it missed the refractive index measured below the gap by 3% on average, while Abbe numbers were about a quarter too high, and absorption near the edge was often only half the measured."}, "notes": ["Local fields would lower the index and the absorption most for light polarised perpendicular to its chains.", "The onsets share the error of HSE06's gap. In our tests on 19 crystals other than halides to which it gave over 6 eV, HSE06 missed the measured gap, mostly an edge of absorption, by 0.65 eV on average, and was usually too narrow.", "The remaining notes are on the crystal's structure and ground state.", "The gap in r²SCAN+rVV10 is typically 20 to 30% too narrow, by our tests."], "values": {"refractive_index_at_long_wavelengths": 1.58, "electronic_permittivity": 2.51, "refractive_index_at_589_nm": 1.59, "refractive_index_at_589_nm_by_polarisation": {"at 39° from c": 1.57, "at 51° from c": 1.6, "at 23° from b": 1.62}, "birefringence_at_long_wavelengths": 0.051, "birefringence_at_589_nm": 0.051, "abbe_number": 81, "onset_of_direct_absorption_at_1_per_μm_eV": 6.87, "onset_above_band_gap_eV": 0.48, "onset_of_direct_absorption_at_10_per_μm_eV": 7.8, "direct_absorption_at_589_nm_per_μm": 0, "efficiency_of_an_ideal_solar_cell_0.5_μm_thick_by_direct_absorption_percent": 0.0}, "structure": {"cell": {"a": 6.404, "b": 6.517, "c": 8.103, "alpha": 86.79, "beta": 89.78, "gamma": 77.15}, "sites": [["Cd", "2i", 0.2448, 0.4865, 0.1266], ["H", "2i", 0.0582, 0.3377, 0.3981], ["H", "2i", 0.061, 0.8578, 0.2846], ["H", "2i", 0.1521, 0.0385, 0.0864], ["H", "2i", 0.2228, 0.4614, 0.4717], ["H", "2i", 0.2629, 0.7663, 0.561], ["H", "2i", 0.3311, 0.0826, 0.3979], ["H", "2i", 0.368, 0.8254, 0.8435], ["B", "2i", 0.1712, 0.211, 0.8694], ["B", "2i", 0.305, 0.5446, 0.7629], ["B", "2i", 0.4915, 0.1799, 0.696], ["O", "2i", 0.0434, 0.8264, 0.1709], ["O", "2i", 0.1565, 0.4406, 0.8525], ["O", "2i", 0.1938, 0.6635, 0.6178], ["O", "2i", 0.21, 0.3524, 0.3952], ["O", "2i", 0.2164, 0.1527, 0.0429], ["O", "2i", 0.3314, 0.0932, 0.7589], ["O", "2i", 0.3411, 0.9311, 0.3925], ["O", "2i", 0.3899, 0.6755, 0.8778], ["O", "2i", 0.495, 0.3867, 0.7122]], "relaxed_in": "r²SCAN+rVV10", "starting_structure": "a guess, made by putting other elements into another crystal's structure, and relaxing or resizing it with learned potentials"}, "ground_state": {"method": "r²SCAN+rVV10", "program": "dft", "energy_above_hull_meV_per_atom": 1, "magnetic_order": "none"}, "notes_on_the_results": {"notes": ["Every transition is moved up by 1.33 eV, which makes the least direct gap 6.45 eV, as in HSE06. The band gap in HSE06 is 6.39 eV, and without phonons nothing is absorbed between the two.", "The transition across r²SCAN+rVV10's least direct gap, at Γ, is weak: its Kane energy 2|p|²/m is 0.20 eV, as a mean over polarisations. That is summed over the 2 transitions within about 0.03 eV of the lowest. The first transition at that point whose mean Kane energy is 1 eV or more lies 1.02 eV higher.", "Direct absorption that is under 1 per μm, but can still matter in a thick piece, begins at the least direct gap of 6.45 eV.", "Some polarisation reaches 1 per μm at 6.62 eV, and at 7.17 eV all of them do, a spread of 0.55 eV. The first polarisation lies at 10° from a and the last at 39° from c, 90° apart.", "Up to 13 eV, the mean ε₂, smoothed by 0.1 eV, has a peak of 2.1 at 11.0 eV."]}, "run_times": {"this_property": ["HSE06 single point with band energies (40 atoms, 18 k-points, bands at 7 k-points): 38 s on 16 vCPUs (Intel Xeon).", "r²SCAN+rVV10 single point with independent-particle optics (40 atoms, 60 k-points, 177 bands, k·p interpolation between the k-points): 56 s on 16 vCPUs (Intel Xeon).", "r²SCAN+rVV10 single point with independent-particle optics (40 atoms, 60 k-points, 1 k-point for the optics, 61 empty bands): 20 s on 16 vCPUs (Intel Xeon).", "Together these used 30 vCPU-minutes."]}}